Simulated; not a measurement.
{"formula": "Y2RhGe3", "space_group": "Pmm2", "property": "optical response and colour of a metal", "method": {"name": "r²SCAN", "program": "dft", "known_error": "In our tests on 21 metals, its reflectance near 633 nm missed the measured one by 4 percentage points in the median, but by 19 to 28 in copper, TiN and AuAl₂, and in an earlier test by 38 in VN."}, "notes": ["The spectrum is that of independent particles, without local fields or spin–orbit coupling. The free electrons' damping isn't calculated, but taken as 0.1 eV. The transitions between bands are smeared by 0.1 eV, and their lifetimes, which would smooth peaks and dips, are left out.", "A reflectance is a flat surface's at normal incidence, and the colour is that of its mirror reflection in daylight. They and ε are means over polarisations. The film is free-standing and has that mean ε, and the sunlight is AM1.5G. The sphere is far smaller than the wavelength, and a value for a range is a mean over photon energy.", "The lowest plasmon is taken as the first energy at which ε₁ rises through zero with an ε₂ under 2, or under 5 if that zero is sharp. The strongest peak of energy loss can lie far higher. Over 8 eV ε₁ often grazes zero, so the plasmon can be many eV wide, and another zero could have counted. Its energy hasn't been tested against measurement."], "caution": "The crystal's structure or ground state is in some doubt; see the notes after the results.", "values": {"unscreened_plasma_energy_of_free_electrons_eV": 3.59, "least_unscreened_plasma_energy_over_polarisations_eV": 2.89, "polarisation_of_plasmon_and_onset": "along b", "lowest_plasmon_eV": 15.43, "interband_onset_eV": null, "reflectance_percent": {"450 nm": 47, "550 nm": 53, "633 nm": 53, "650 nm": 53}, "permittivity_at_633_nm": {"ε1": 1.0, "ε2": 19}, "interband_ε2": {"0.5 eV": 56, "0.75 eV": 31, "1 eV": 30, "1.25 eV": 26, "1.5 eV": 24, "2 eV": 19, "3 eV": 12, "5 eV": 8.7}, "colour_CIELAB": {"L*": 77, "a*": -1, "b*": 5, "C*": 6}, "sunlight_absorbed_by_an_opaque_piece_percent": 45, "daylight_through_a_10_nm_film_percent": 26, "width_of_hyperbolic_range_eV": 0.0, "absorption_of_a_small_sphere_in_water_um2_per_um3": {"400 to 700 nm": 17, "700 to 1350 nm": 5.1}, "mean_interband_ε2_from_800_to_2500_nm": 31}, "structure": {"cell": {"a": 3.969, "b": 4.329, "c": 7.157}, "sites": [["Y", "1a", 0, 0, 0], ["Y", "1b", 0, 0.5, 0.4861], ["Rh", "1c", 0.5, 0, 0.3149], ["Ge", "1c", 0.5, 0, 0.6494], ["Ge", "1d", 0.5, 0.5, 0.1647], ["Ge", "1d", 0.5, 0.5, 0.8227]], "relaxed_in": "r²SCAN", "starting_structure": "a guess, made by putting other elements into another crystal's structure, and relaxing or resizing it with learned potentials"}, "ground_state": {"method": "r²SCAN", "program": "dft", "energy_above_hull_meV_per_atom": 80, "magnetic_order": "none"}, "notes_on_the_results": {"notes": ["The free electrons' plasma energy is 3.59 eV (3.7 along a, 4.1 along b and 2.9 along c). The plasmon is given for light polarised along b, where the crystal conducts best. That polarisation's ε₁ first rises through zero at 3.28 eV, but with an ε₂ of 12 that is too damped to count as a plasmon. The lowest zero that is sharp, or has little loss, is the plasmon at 15.43 eV.", "For light polarised along b, the ε₂ of the transitions between bands is already over 1 at 0.3 eV, the lowest energy that is looked at, so no onset is given. A clear window, in which it stays under 1 just above the plasmon, is looked for only where the plasmon lies under 5 eV.", "At 633 nm, by axis, ε is 2.0 + 18i along a, −2.8 + 17i along b and 4.0 + 22i along c. Depending on the polarisation, it reflects 50% along a, 54% along b and 53% along c, a contrast of 4 points.", "The absorption of a small sphere of it in water has no strong, clear peak between 0.5 and 5 eV, but rises to 56 μm² per μm³ by 5 eV. The sphere's plasmon needs ε₁ near −3.5 and a small ε₂.", "From 0.42 eV to 3.28 eV, ε₁ is negative for one polarisation and positive for another, and that is the widest of several such stretches. But to count as hyperbolic it has to be larger in size than ε₂ in both, and no such range is 0.05 eV wide. Within that stretch it comes nearest at 1.24 eV, where ε is 8.7 + 19i along a, −12 + 34i along b and 9.7 + 27i along c.", "The remaining notes are on the crystal's structure and ground state.", "Another structure of this formula, one built by analogy in space group P6_3/mmc, lies 71 meV per atom below the crystal."]}, "run_times": {"this_property": ["r²SCAN single point with independent-particle optics (6 atoms, 480 k-points, 240-point k-mesh for the optics, 93 bands, k·p interpolation between the k-points): 63 s on 4 vCPUs (Intel Xeon)."]}}